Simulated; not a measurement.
{"formula": "Ba2Pd4AlSn", "space_group": "P-3m1", "property": "optical response and colour of a metal", "method": {"name": "r²SCAN", "program": "dft", "known_error": "In our tests on 21 metals, its reflectance near 633 nm missed the measured one by 4 percentage points in the median, but by 19 to 28 in copper, TiN and AuAl₂, and in an earlier test by 38 in VN."}, "notes": ["The spectrum is that of independent particles, without local fields or spin–orbit coupling. The free electrons' damping isn't calculated, but taken as 0.1 eV. The transitions between bands are smeared by 0.1 eV, and their lifetimes, which would smooth peaks and dips, are left out.", "A reflectance is a flat surface's at normal incidence, and the colour is that of its mirror reflection in daylight. They and ε are means over polarisations. The film is free-standing and has that mean ε, and the sunlight is AM1.5G. The sphere is far smaller than the wavelength, and a value for a range is a mean over photon energy.", "The lowest plasmon is taken as the first energy at which ε₁ rises through zero with an ε₂ under 2, or under 5 if that zero is sharp. The strongest peak of energy loss can lie far higher. Over 8 eV ε₁ often grazes zero, so the plasmon can be many eV wide, and another zero could have counted. Its energy hasn't been tested against measurement."], "structure": {"cell": {"a": 4.531, "c": 11.275}, "sites": [["Ba", "2d", "1/3", "2/3", 0.2471], ["Pd", "2d", "1/3", "2/3", 0.5466], ["Pd", "2d", "1/3", "2/3", 0.9603], ["Al", "1a", 0, 0, 0], ["Sn", "1b", 0, 0, 0.5]], "relaxed_in": "r²SCAN", "starting_structure": "a calculated one from the Open Quantum Materials Database"}, "values": {"unscreened_plasma_energy_of_free_electrons_eV": 4.8, "least_unscreened_plasma_energy_over_polarisations_eV": 1.08, "polarisation_of_plasmon_and_onset": "across c", "lowest_plasmon_eV": 9.37, "interband_onset_eV": null, "reflectance_percent": {"450 nm": 45, "550 nm": 43, "633 nm": 48, "650 nm": 51}, "permittivity_at_633_nm": {"ε1": -1.8, "ε2": 7.1}, "interband_ε2": {"0.5 eV": 40, "0.75 eV": 14, "1 eV": 11, "1.25 eV": 10, "1.5 eV": 7.6, "2 eV": 7.1, "3 eV": 5.7, "5 eV": 4.3}, "plasmonic_quality_−ε1/ε2_at_633_nm": 0.25, "colour_CIELAB": {"L*": 73, "a*": 2, "b*": 0, "C*": 2}, "sunlight_absorbed_by_an_opaque_piece_percent": 39, "daylight_through_a_10_nm_film_percent": 47, "width_of_hyperbolic_range_eV": 0.16, "absorption_of_a_small_sphere_in_water_um2_per_um3": {"400 to 700 nm": 31, "700 to 1350 nm": 5.8}, "mean_interband_ε2_from_800_to_2500_nm": 14}, "ground_state": {"method": "r²SCAN", "program": "dft", "energy_above_hull_meV_per_atom": 68, "magnetic_order": "none"}, "notes_on_the_results": {"notes": ["The free electrons' plasma energy is 4.80 eV (5.8 across c and 1.1 along c). The plasmon is given for light polarised across c, where the crystal conducts best. That polarisation's ε₁ first rises through zero at 4.19 eV, but with an ε₂ of 4.3 that is too damped to count as a plasmon. With such a loss a zero counts only if its width is under a fifth of its energy, and this one's width is 3.37 eV. The lowest zero that is sharp, or has little loss, is the plasmon at 9.37 eV. By axis, the lowest plasmons are: none under 8 eV (a zero at 4.19 eV is too damped) across c and 5.49 eV (a zero at 0.13 eV is too damped) along c.", "Up to 8 eV, the mean ε₂ of the transitions between bands has a local peak of 8.7 at 2.4 eV. For light polarised across c, the ε₂ of the transitions between bands is already over 1 at 0.3 eV, the lowest energy that is looked at, so no onset is given. A clear window, in which it stays under 1 just above the plasmon, is looked for only where the plasmon lies under 5 eV.", "At 633 nm, by axis, ε is −4.6 + 6.4i across c and 3.9 + 8.6i along c. Depending on the polarisation, it reflects 55% across c and 34% along c, a contrast of 22 points by the unrounded values.", "The absorption of a small sphere of it in water has no strong, clear peak between 0.5 and 5 eV, but rises to 98 μm² per μm³ by 5 eV. The sphere's plasmon needs ε₁ near −3.5 and a small ε₂.", "From 0.77 eV to 0.93 eV the crystal is hyperbolic: ε₁ is negative for one polarisation and positive for another, and in both larger in size than ε₂. The loss matters least at 0.84 eV, where ε is −67 + 16i across c and 16 + 13i along c. Its lower end is set by the positive ε₁, and just beyond it ε is 11 + 12i along c. Its upper end is set by the positive ε₁, and just beyond it ε is 17 + 18i along c."]}, "run_times": {"this_property": ["r²SCAN single point with independent-particle optics (8 atoms, 400 k-points, 143 bands, k·p interpolation between the k-points): 1.9 min on 4 vCPUs (AMD EPYC)."]}}